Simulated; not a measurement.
{"formula": "BaCO3", "space_group": "Pmmn", "property": "point defect", "of": {"defect": "Mn on Ba's site"}, "method": {"name": "r²SCAN supercell at one k-point, searched from several starting structures in PBEsol, corrected for its size, and set against HSE06's band edges", "program": "VASP 6.6.1, with our DFT code for the band edges and the permittivity, and pydefect 0.10.1 for the correction", "known_error": "Twenty-nine levels of Ti to Cu, nearly all in tetrahedral semiconductors, were 0.2 eV from measured ones on average, but both in gaps of over 3.5 eV were 0.8 too high; formation energies were 0.5 eV off for Schottky and Frenkel pairs, nearly all in halides, and a like calculation of neutral oxygen vacancies was 0.8 eV off."}, "notes": ["Charges from +3 to −3 were calculated, in a supercell of 80 atoms whose images lie 10.8 Å apart. There, at one mean-value k-point, away from Γ, VASP relaxed 43 defect structures with PBEsol, and then, with r²SCAN, the best at each charge that the defect held. A relaxation stops, often at its first step in the second functional, once it is predicted to gain under 4 meV more in the first or 8 meV in the second, and that gain is counted. One that runs out of steps may have up to 50 meV left. The size correction (after Kumagai and Oba) uses a static permittivity of 10.7 to 15.8 by axis.", "Only the nearest neighbours are listed, so longer bonds may be left out.", "The remaining notes are on the crystal's structure and ground state.", "The gap in r²SCAN is typically 20 to 30% too narrow, by our tests."], "caution": "Some of these results are doubtful; see the notes after them.", "structure": {"origin_choice": 2, "cell": {"a": 5.188, "b": 5.539, "c": 4.627}, "sites": [["Ba", "2a", 0.25, 0.25, 0.1226], ["C", "2b", 0.25, 0.75, 0.4952], ["O", "2b", 0.25, 0.75, 0.216], ["O", "4e", 0.25, 0.5486, 0.6342]], "relaxed_in": "r²SCAN", "starting_structure": "a calculated one from the Materials Cloud three-dimensional crystals database, as copied in the data set Massive Atomic Diversity"}, "values": {"stable_charges": null, "transition_levels": null}, "ground_state": {"method": "r²SCAN", "program": "our DFT code", "energy_above_hull_meV_per_atom": 47, "magnetic_order": "none"}, "notes_on_the_results": {"notes": ["The band edges are HSE06's, by our DFT code, 6.5 eV apart. Aligned by the mean electrostatic potential, HSE06's valence-band top lies 0.89 eV below r²SCAN's, and its conduction-band bottom 0.40 eV above r²SCAN's, whose gap is 5.19 eV with the supercell's settings. Unless it is said below, a deep level stays put while those edges move, so its depth changes by that edge's shift.", "The defect's levels aren't settled, since at a charge of +3, +2, +1, −1 and −3 a run didn't finish or didn't settle.", "The study goes on without counting those runs of the defect, so none of the numbers below is settled. That leaves no calculated state at a charge of +3, though one there may be stable. It may lie far lower, so any formation energy below may be far too high, and any charge beyond those that were calculated is a guess. As the Fermi level rises through the gap, the defect's charge goes from +2 to +1, then 0, then −1, then −2, then −3. (+2/+1) lies 0.66 eV above the valence-band top and 5.82 eV below the conduction-band bottom. (+1/0) lies 1.88 eV above the valence-band top and 4.59 eV below the conduction-band bottom. (0/−1) lies 4.37 eV above the valence-band top and 2.10 eV below the conduction-band bottom. (−1/−2) lies 5.13 eV above the valence-band top and 1.34 eV below the conduction-band bottom. (−2/−3) lies 6.37 eV above the valence-band top and 0.11 eV below the conduction-band bottom.", "At a charge of +2, with three unpaired electrons and 94% of the atoms' spin on one Mn, it has 6 O at 1.88 to 1.98 Å and 4 C at 2.34 to 2.72 Å, where Ba had 12 O at 2.80 to 3.04 Å and 4 C at 3.14 to 3.26 Å (of which 6 O are now 3.42 to 4.25 Å away), and lies 1.4 Å off the site, and 2 O atoms have moved 2.0 to 2.3 Å towards the defect's site. At a charge of +1, with four unpaired electrons and 96% of the atoms' spin on one Mn, it has 6 O at 1.86 to 2.59 Å and 4 C at 2.47 to 2.73 Å, where Ba had 12 O at 2.80 to 3.04 Å and 4 C at 3.14 to 3.26 Å (of which 6 O are now 3.33 to 4.13 Å away), and lies 1.3 Å off the site, and 2 O atoms have moved 1.8 to 1.9 Å towards the defect's site. At a charge of 0, with five unpaired electrons and 96% of the atoms' spin on one Mn, it has 6 O at 1.93 to 2.54 Å and 4 C at 2.56 to 3.06 Å, where Ba had 12 O at 2.80 to 3.04 Å and 4 C at 3.14 to 3.26 Å (of which 6 O are now 3.50 to 3.74 Å away), and lies 0.9 Å off the site, and 2 O atoms have moved 1.7 Å towards the defect's site. At a charge of −1, with four unpaired electrons and 94% of the atoms' spin on one Mn, it has 3 C at 1.98 to 2.87 Å and 6 O at 2.12 to 2.86 Å, where Ba had 12 O at 2.80 to 3.04 Å and 4 C at 3.14 to 3.26 Å (of which 1 C is now 3.37 Å away and 6 O are now 3.31 to 4.34 Å away), and lies 1.2 Å off the site. At a charge of −2, with five unpaired electrons and 94% of the atoms' spin on one Mn, it has 4 C at 2.07 to 3.09 Å and 7 O at 2.19 to 3.24 Å, where Ba had 12 O at 2.80 to 3.04 Å and 4 C at 3.14 to 3.26 Å (of which 5 O are now 3.27 to 4.03 Å away), and lies 1.0 Å off the site.", "Formation energy, not settled: 1.54 eV with the Fermi level in mid-gap (−1.00 eV at the valence-band top and −2.01 eV at the conduction-band bottom), under the conditions of growth that favour the defect most, with chemical potentials, counted from the elements at 0 K, of −1.78 eV for Mn and −5.09 eV for Ba, in equilibrium with solid MnCO₃ from the Materials Project. Where the energy is below zero, the defect would form until it had moved the Fermi level.", "At a charge of −1 the defect can capture a hole from the valence-band top, which frees 4.37 eV. Its luminescence isn't settled, since its levels aren't, so these numbers are only for information. The atoms then rearrange, by 14.9 amu^½ Å in mass-weighted distance, and give 2.27 eV to phonons, so the emission peaks at 2.10 eV. Of that relaxation, 0.42 eV is the correction for the cell's size, mostly for the ions' polarisation beyond it. The motion and its forces are only those within the cell. An atom moves by 1.5 Å or more, so that distance is too long if a like site lies nearer. By the forces that set off that motion, the phonons' mean energy is 85 meV, and so the Huang–Rhys factor is 27. That makes the band 1.03 eV wide at half its height in the cold, and 1.07 eV at 300 K. The two states' parabolas cross 0.49 eV up, which is the classical barrier to capture without light. Any error in HSE06's gap passes into these energies.", "At a charge of +3, +2, +1, 0, −1, −2 and −3 at least one starting structure didn't settle, or rearranged the whole cell, and is left out. Where Mn has a partly filled d or f shell, its levels are less sure, since r²SCAN misplaces such a shell. That near the conduction-band bottom, and at so high a charge, (−2/−3) may not lie in the gap at all, given the error of the correction for the cell's size.", "The remaining notes are on the crystal's structure and ground state.", "The crystal lies 47 meV per atom above another structure of this formula, a measured one (COD 9013804) in space group Pnma."]}, "run_times": {"this_property": ["Our DFT code, r²SCAN single point (10 atoms, 72 k-points): 6 s on 4 vCPUs (AMD EPYC).", "Our DFT code, HSE06 single point with band energies (10 atoms, 36 k-points, bands at 4 k-points): 25 s on 16 vCPUs (AMD EPYC).", "Our DFT code, r²SCAN single point with band energies (10 atoms, 192 k-points, bands at 4 k-points): 10 s on 4 vCPUs (AMD EPYC).", "Our DFT code, r²SCAN DFPT Γ-point phonons, permittivity and Born charges with their ground state (10 atoms, 72 k-points, further k-points of its own for the field's response): 20 s on 16 vCPUs (AMD EPYC).", "pydefect, finite-size charge corrections, 34 runs: 2 to 5 s each on 4 vCPUs, summing to 91 s.", "Its runs, timed or not, include those on the perfect crystal, and any on an element, but not those behind its hull of competing phases."]}}